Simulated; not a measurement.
{"formula": "K3Nb2Se11", "space_group": "P2_1/c", "property": "orbital make-up of the electronic states", "method": {"name": "r²SCAN+rVV10, with Löwdin's projections of the states", "program": "our DFT code", "known_error": "In our tests on 61 crystals, our DFT code and VASP agreed within 0.05 eV on a centre and 1 point on a share nine times in ten, but another choice of orbitals often changes a share by 10 to 60% of itself, and typically moves a centre by 0.1 eV, or by 0.3 for an early metal's d and 0.7 for a metal's p."}, "notes": ["Our DFT code projects the states on free atoms' orbitals, made orthogonal by Löwdin's method, and our own script averages over energy, so counts and shares are approximate.", "A shell's centre is the mean energy of the middle 80% of its filled states, over all its element's atoms, and its marks are the means around their 10% and 90% points. Its count includes its share of the bonds, so a formally empty shell has one too.", "Energies are from the valence-band top, and states are counted down to −17 eV. A shell may have gaps between its marks, so its centre is a mean and needn't be a level. Weight in a distant band can pull a mark far out, and the centre too.", "The shares of the highest filled and the lowest empty state are means over any states that are degenerate with them. Those within 0.3 eV can differ, since a flatter band nearby can outweigh that state.", "The rest of the states lies in shells that aren't named, such as most elements' outer s, or in no orbital, as between the atoms. Most metals' empty p shells aren't projected on, so their neighbours' counts and shares take in part of that weight.", "These states are calculated without spin–orbit coupling, which would split Se 4p.", "The remaining notes are on the crystal's structure and ground state.", "The gap in r²SCAN+rVV10 is typically 20 to 30% too narrow, by our tests."], "structure": {"cell": {"a": 7.885, "b": 8.969, "c": 25.764, "beta": 98.37}, "sites": [["K", "4e", 0.2022, 0.2429, 0.4835], ["K", "4e", 0.2416, 0.1988, 0.6841], ["K", "4e", 0.2533, 0.7431, 0.6734], ["Nb", "4e", 0.21, 0.6723, 0.9218], ["Nb", "4e", 0.3322, 0.538, 0.3315], ["Se", "4e", 0.0309, 0.0102, 0.5845], ["Se", "4e", 0.0285, 0.5202, 0.275], ["Se", "4e", 0.0543, 0.5745, 0.3982], ["Se", "4e", 0.1566, 0.2061, 0.8094], ["Se", "4e", 0.1683, 0.6193, 0.4873], ["Se", "4e", 0.2339, 0.6741, 0.8202], ["Se", "4e", 0.3915, 0.5835, 0.0099], ["Se", "4e", 0.4272, 0.5202, 0.8757], ["Se", "4e", 0.4745, 0.1569, 0.0902], ["Se", "4e", 0.4916, 0.106, 0.9099], ["Se", "4e", 0.507, 0.5362, 0.264]], "relaxed_in": "r²SCAN+rVV10", "starting_structure": "a calculated one from the Materials Project"}, "values": {"filled_shells": {"K 3p": {"electrons_per_atom": 6.0, "centre_eV": -13.66, "lower_mark_eV": -14.0, "upper_mark_eV": -13.4}, "Nb 4d": {"electrons_per_atom": 4.0, "centre_eV": null, "lower_mark_eV": null, "upper_mark_eV": -1.5}, "Se 4p": {"electrons_per_atom": 4.4, "centre_eV": -2.65, "lower_mark_eV": -5.2, "upper_mark_eV": -0.7}}, "shares_within_0.3_eV_of_the_valence_band_top_percent": {"Se 4p": 92, "Nb 4d": 5, "the rest": 3}, "shares_within_0.3_eV_of_the_conduction_band_bottom_percent": {"Se 4p": 55, "Nb 4d": 35, "the rest": 10}, "shares_of_the_highest_filled_state_percent": {"Se 4p": 92, "Nb 4d": 5, "the rest": 3}, "shares_of_the_lowest_empty_state_percent": {"Se 4p": 50, "Nb 4d": 39, "the rest": 11}}, "ground_state": {"method": "r²SCAN+rVV10", "program": "our DFT code", "energy_above_hull_meV_per_atom": 0, "magnetic_order": "none"}, "notes_on_the_results": {"notes": ["Part of Nb 4d lies far down, among the s bands, which pull its lower mark down to −8.9 eV, and can pull its centre too, which comes out at −3.03 eV, so neither is given as a value.", "The highest energy at which K 3p holds most of the states is −13.29 eV, and the next band begins 1.05 eV above that."]}, "run_times": {"this_property": ["Our DFT code, r²SCAN+rVV10 single point with density of states (64 atoms, 36 k-points, 147-point k-mesh for the density of states): 31 min on 16 vCPUs (Intel Xeon)."]}}